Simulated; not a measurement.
{"formula": "La2MgInN", "space_group": "P4/mmm", "property": "electric field gradients and quadrupole couplings", "method": {"name": "r²SCAN", "program": "dft", "known_error": "In our tests on 74 crystals, 83 quadrupole couplings of various elements lay typically 10% from the measured ones, and within 25% four times in five, though small ones can be far off."}, "notes": ["The gradients are for atoms at rest. Vzz is the tensor's principal value of largest size. A coupling is the size of eQVzz/h, for the isotope's tabulated quadrupole moment Q (Stone, IAEA, INDC(NDS)-0833, 2021).", "Spin–orbit coupling is left out, which can move the gradients at and beside In. In our tests it moved some heavy elements' by next to nothing, and Bi's in Bi₂Se₃ by over half."], "caution": "Some of these results are doubtful; see the notes after them.", "structure": {"cell": {"a": 5.162, "c": 4.512}, "sites": [["La", "2e", 0, 0.5, 0.5], ["Mg", "1a", 0, 0, 0], ["In", "1c", 0.5, 0.5, 0], ["N", "1b", 0, 0, 0.5]], "relaxed_in": "r²SCAN", "starting_structure": "a calculated one from the Alexandria database"}, "values": {"sites": {"La": {"Vzz_1e21_V_per_m2": -21.0, "asymmetry": 0.35, "isotope": "139La", "quadrupole_coupling_size_MHz": 104, "highest_NQR_line_MHz": 22.1}, "Mg": {"Vzz_1e21_V_per_m2": -2.49, "asymmetry": 0.0, "isotope": "25Mg", "quadrupole_coupling_size_MHz": 12.0, "highest_NQR_line_MHz": 3.6}, "In": {"Vzz_1e21_V_per_m2": -3.01, "asymmetry": 0.0, "Vzz_axis": "along c", "isotope": "115In", "quadrupole_coupling_size_MHz": 56.2, "highest_NQR_line_MHz": 9.37}, "N": {"Vzz_1e21_V_per_m2": 4.39, "asymmetry": 0.0, "isotope": "14N", "quadrupole_coupling_size_MHz": 2.17, "highest_NQR_line_MHz": 1.63}}}, "ground_state": {"method": "r²SCAN", "program": "dft", "energy_above_hull_meV_per_atom": 66, "magnetic_order": "none"}, "notes_on_the_results": {"notes": ["By Löwdin's projections, In's p orbital along the axis of Vzz holds 0.82 electrons, and the two across it 0.95 each on average. These counts move charge from anions to cations, so they compare only between sites with like neighbours, and to about 0.03 electron. In our tests an imbalance of under 0.2 electron followed the gradient poorly.", "At La, Mg and N, a coarser mesh of k-points may change the gradient by up to a quarter, or by 0.04 × 10²¹ V/m² where it is small."]}, "run_times": {"this_property": ["r²SCAN single point with electric field gradients, 2 runs (5 atoms): 14 s (1,568 k-points) and 27 s (3,146 k-points) on 4 vCPUs (AMD EPYC).", "r²SCAN single point (5 atoms, 700 k-points): 13 s on 4 vCPUs (AMD EPYC).", "Together these used 3.6 vCPU-minutes."]}}